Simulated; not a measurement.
{"formula": "Mg3Ni6Si5", "space_group": "Pmmn", "property": "orbital make-up of the electronic states", "method": {"name": "r²SCAN, with Löwdin's projections of the states", "program": "our DFT code", "known_error": "In our tests on 61 crystals, our DFT code and VASP agreed within 0.05 eV on a centre and 1 point on a share nine times in ten, but another choice of orbitals often changes a share by 10 to 60% of itself, and typically moves a centre by 0.1 eV, or by 0.3 for an early metal's d and 0.7 for a metal's p."}, "notes": ["Our DFT code projects the states on free atoms' orbitals, made orthogonal by Löwdin's method, and our own script averages over energy, so counts and shares are approximate.", "A shell's centre is the mean energy of the middle 80% of its filled states, over all its element's atoms, and its marks are the means around their 10% and 90% points. Its count includes its share of the bonds, so a formally empty shell has one too.", "Energies are from the Fermi level, and states are counted down to −12 eV, or −17 for Si 3p. A shell may have gaps between its marks, so its centre is a mean and needn't be a level. Weight in a distant band can pull a mark far out, and the centre too.", "Densities of states are of both spins, and are converged to about 5%, except beside narrow peaks and in dips. Those at the Fermi level are averaged over about 0.1 eV, so beside a steep edge they take in its tail.", "The rest of the states lies in shells that aren't named, such as most elements' outer s, or in no orbital, as between the atoms. Most metals' empty p shells aren't projected on, so their neighbours' counts and shares take in part of that weight."], "values": {"filled_shells": {"Ni 3d": {"electrons_per_atom": 9.0, "centre_eV": -2.51, "lower_mark_eV": -4.2, "upper_mark_eV": -1.1}, "Si 3p": {"electrons_per_atom": 3.4, "centre_eV": -4.22, "lower_mark_eV": -7.4, "upper_mark_eV": -1.0}}, "states_at_the_fermi_level_per_eV_per_atom": 0.5, "mean_states_per_eV_per_atom_in_ranges_from_the_fermi_level": {"−1.5 to 0 eV": 0.53, "−0.3 to 0 eV": 0.54, "0 to 0.3 eV": 0.44, "0 to 1.5 eV": 0.32}, "shares_at_the_fermi_level_percent": {"Ni 3d": 50, "Si 3p": 34, "the rest": 17}, "states_at_the_fermi_level_per_eV_per_atom_of_its_element": {"Ni 3d": 0.58, "Si 3p": 0.47}}, "structure": {"origin_choice": 2, "cell": {"a": 3.839, "b": 11.654, "c": 8.116}, "sites": [["Mg", "2a", 0.25, 0.25, 0.2344], ["Mg", "4e", 0.25, 0.5589, 0.2418], ["Ni", "2b", 0.25, 0.75, 0.0263], ["Ni", "2b", 0.25, 0.75, 0.4099], ["Ni", "4e", 0.25, 0.0895, 0.9899], ["Ni", "4e", 0.25, 0.5614, 0.5772], ["Si", "2a", 0.25, 0.25, 0.8068], ["Si", "4e", 0.25, 0.1342, 0.5327], ["Si", "4e", 0.25, 0.5895, 0.8585]], "relaxed_in": "r²SCAN", "starting_structure": "a calculated one from the Alexandria database"}, "ground_state": {"method": "r²SCAN", "program": "our DFT code", "energy_above_hull_meV_per_atom": 47, "magnetic_order": "none"}, "notes_on_the_results": {"notes": ["Within 1.5 eV of the Fermi level the density of states, per eV and atom and averaged over about 0.1 eV, is highest (0.85) at the lower end of that range. Within 1.5 eV of the Fermi level it is lowest (0.17) at +1.35 eV."]}, "run_times": {"this_property": ["Our DFT code, r²SCAN single point with density of states (28 atoms, 135 k-points, 816-point k-mesh for the density of states): 2.5 min on 16 vCPUs (Intel Xeon)."]}}